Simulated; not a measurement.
{"formula": "Rb3Cu2PuCl9", "space_group": "C2/m", "property": "relaxed structure and formation energy", "method": {"name": "r²SCAN+rVV10", "program": "dft", "known_error": "On compounds of Pa to Cm in our tests, with or without rVV10, it missed over 50 measured formation enthalpies by 0.07 to 0.08 eV per atom and 147 volumes by 2.2% on average."}, "notes": ["A learned potential took the relaxation's first steps, and DFT finished it. No distortion of lower symmetry was looked for, except any that an order of spins or orbitals brings, so the crystal may be unstable against one.", "The values with spin–orbit coupling rest on a further run, with no atom moved and the spins started along c. All the others leave it out. With Pa to Cm we haven't tested the coupling's effect on the formation energy against measurement, and it can differ much between functionals and between programs.", "The hull is built from a list of measured and predicted phases of these elements, in the same method. Most of those were relaxed by a learned potential and then loosely by DFT, which in a few left the potential's cell as it was.", "In our tests the cohesive energies of 22 transition metals missed by 0.4 eV per atom on average, and a compound carries its elements' errors in proportion.", "In our tests the cohesive energies of Th to Cm missed by up to 1 eV per atom.", "The density takes Pu's mass number as 244.", "A label such as Rb1 counts that element's sites, in the structure's order.", "The formation energy is relative to bcc Rb, fcc Cu, distorted δ-Pu (not its usual form, antiferromagnetic in r²SCAN+rVV10, unlike the real metal) and Cl₂ molecules.", "Our list of phases has no other structure of this formula, so none was compared.", "r²SCAN binds monovalent Cu in halides too weakly against divalent Cu and the metal, by 0.3 to 0.5 eV for each Cu atom in our tests against measurement. So it makes the real CuCl, CuBr and CuI unstable, and halides with less Cu too stable.", "A partly filled 5f shell has several states in r²SCAN, and a calculation can end in one that is up to 0.1 eV per atom above the lowest, with another gap and another ranking of the magnetic orders. An order of the 5f electrons can distort a crystal far more here than it really does: in our tests it strained a cubic one by 3.5%.", "The moments on plutonium are the spins alone, without the orbital moment, which opposes the spin and is usually as large or larger. The real moments on plutonium, and their order, may be quite different, or they may vanish. With five 5f electrons plutonium's real moment is about 1 μB at most, and with six it is zero, so a larger spin here doesn't mean a larger real moment.", "Plutonium has no stable isotope, so this crystal is radioactive.", "Without a U, r²SCAN+rVV10 can turn an insulating oxide or halide with moments into a metal.", "r²SCAN+rVV10 can give a metal moments that are too large, or that the real one lacks, and can choose the wrong order."], "caution": "Some of these results are doubtful; see the notes after them.", "structure": {"cell": {"a": 12.586, "b": 6.987, "c": 8.938, "beta": 92.95}, "sites": [["Rb", "2a", 0, 0, 0], ["Rb", "4i", 0.3323, 0, 0.6959], ["Cu", "4i", 0.3374, 0, 0.1343], ["Pu", "2c", 0, 0, 0.5], ["Cl", "2b", 0, 0.5, 0], ["Cl", "4e", 0.25, 0.25, 0], ["Cl", "4i", 0.1636, 0, 0.3249], ["Cl", "8j", 0.0915, 0.2635, 0.6778]], "relaxed_in": "r²SCAN+rVV10", "before_relaxation": {"source": "a calculated one from the Alexandria database", "space_group": "P-3m1", "cell": {"a": 7.265, "c": 8.999}, "sites": [["Rb", "1a", 0, 0, 0], ["Rb", "2d", "1/3", "2/3", 0.3047], ["Cu", "2d", "1/3", "2/3", 0.8696], ["Pu", "1b", 0, 0, 0.5], ["Cl", "3e", 0.5, 0, 0], ["Cl", "6i", 0.1711, 0.8289, 0.672]]}}, "values": {"formation_energy_eV_per_atom": -1.854, "energy_above_hull_meV_per_atom": 30, "cohesive_energy_eV_per_atom": 3.61, "band_gap_eV": 0.0, "states_at_fermi_level_per_eV_per_atom": 0.24, "unenhanced_sommerfeld_coefficient_mJ_per_K2_per_mol_of_atoms": 0.57, "density_g_per_cm3": 4.01, "volume_Å3_per_atom": 26.16, "magnetic_order": "ferrimagnetic", "kind_of_order_is_decided_in_this_method": true, "net_moment_μB_per_formula_unit": 4.0, "formation_energy_with_spin_orbit_eV_per_atom": -1.851, "band_gap_with_spin_orbit_eV": 0.0, "states_at_fermi_level_with_spin_orbit_per_eV_per_atom": 0.3, "dimensions_of_bonding": 3, "is_polar": false, "nearest_neighbours_Å": {"Cu–Cl": 2.36, "Pu–Cl": 2.65, "Rb–Cl": 3.35}, "neighbours": {"Rb1": "12 Cl at 3.47 to 3.65 Å [RbCl₁₂ cuboctahedron]", "Rb2": "12 Cl at 3.35 to 3.89 Å [RbCl₁₂ cuboctahedron]", "Cu": "6 Cl (5 at 2.36 to 2.49 and 1 at 2.84 Å) [CuCl₆ octahedron, uneven bonds, angles 82 to 98°]", "Pu": "6 Cl (2 at 2.65 and 4 at 2.66 Å) [PuCl₆ octahedron]", "Cl1 and Cl2": "2 Cu at 2.36 to 2.42 Å (180° apart) and 4 Rb at 3.35 to 3.60 Å", "Cl3": "1 Pu at 2.65 Å, 1 Cu at 2.84 Å and 4 Rb (1 at 3.47, 2 at 3.50 and 1 at 3.84 Å)", "Cl4": "1 Cu at 2.49 Å, 1 Pu at 2.66 Å and 4 Rb at 3.54 to 3.89 Å"}, "shortest_distances_of_other_pairs_Å": {"Rb–Cu": 3.92}, "lowest_mixture_of_other_formulas": [{"formula": "Rb2PuCl5", "space_group": "Pnma", "share_of_atoms": 0.533, "formation_energy_eV_per_atom": -2.468, "structure_is_from": "the Materials Project"}, {"formula": "RbCuCl3", "space_group": "I4/mcm", "share_of_atoms": 0.333, "formation_energy_eV_per_atom": -1.451, "structure_is_from": "the Materials Project"}, {"formula": "Cu3Cl4", "space_group": "I-42m", "share_of_atoms": 0.117, "formation_energy_eV_per_atom": -0.725, "structure_is_from": "OQMD"}, {"formula": "Cu", "share_of_atoms": 0.017}], "energy_above_that_mixture_meV_per_atom": 30}, "notes_on_the_results": {"notes": ["The states at the Fermi level are averaged over about 0.1 eV. Its bands overlap so little that this average may be what gives it most of them, so they and the Sommerfeld coefficient are only rough.", "The crystal's relaxation began in space group P-3m1 with 15 atoms in the primitive cell, and didn't keep that symmetry.", "Through its 6 Cl, Cu shares corners with 3 Cu (Cu–Cl–Cu 180°) and 3 Pu. Through its 6 Cl, Pu shares corners with 6 Cu. That count leaves out Rb.", "Any gap is under 0.05 eV, as the valence and conduction bands touch or nearly do. r²SCAN puts the filled 5f levels of plutonium too high and the empty ones too low, which can close a gap, and then makes its magnetic order unreliable.", "With spin–orbit coupling it has no gap, as the valence and conduction bands, of both spins together, touch. Without it there is none, as they touch."]}, "run_times": {"relaxation_and_ground_state": ["The learned potential PET-OMat, first guess at the structure, which DFT may not use (15 atoms): 7 s on 4 vCPUs (AMD EPYC).", "r²SCAN+rVV10 single point, 2 runs (15 atoms, 36 k-points, spin-polarised): 57 s (light settings) and 2.3 min on 4 vCPUs (Intel Xeon).", "r²SCAN+rVV10 single point, 18 runs (spin-polarised): from 17 s (15 atoms, 4×4×4 k-mesh, light settings) to 4.5 min (30 atoms, 144 k-points) on 16 vCPUs, summing to 27 min.", "r²SCAN+rVV10 relaxation, 2 runs (spin-polarised): 4.2 min (15 atoms, 5×5×5 k-mesh, 9 steps) and 11 min (30 atoms, 60 k-points, 8 steps) on 16 vCPUs (Intel Xeon).", "r²SCAN+rVV10 single point with band energies, 4 runs (15 atoms, 240 k-points, spin-polarised): from 51 s (bands at 45 k-points) to 2.5 min (bands at 14 k-points) on 16 vCPUs, summing to 6.7 min.", "r²SCAN+rVV10 single point with density of states (15 atoms, 64 k-points, 512-point k-mesh for the density of states, spin-polarised): 39 s on 16 vCPUs (AMD EPYC).", "r²SCAN+rVV10+SOC single point with density of states (15 atoms, 64 k-points, 512-point k-mesh for the density of states): 5.2 min on 16 vCPUs (AMD EPYC).", "r²SCAN+rVV10+SOC single point with band energies (15 atoms, 64 k-points, bands at 18 k-points): 8.0 min on 16 vCPUs (Intel Xeon).", "Together these used 17 vCPU-hours."]}}